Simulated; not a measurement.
{"material": "amorphous SiO₂/largely crystalline HfO₂ with an oxide layer of 75% Po and 25% Ta", "family": "dipole layers between amorphous silica and largely crystalline hafnia", "design": {"dopant": "Po", "codopant": "Ta", "share": 25}, "added_cations_1e14_per_cm2": {"Po": 5.44, "Ta": 1.81}, "method": "Learned potentials made this structure. NEP89 quenched the two films, and PET-MAD relaxed them, and then, with every mass set to 25 u, melted the middle of the stack at 5000 K, held it at 3200 K for 4.5 ps, cooled it to 1400 K in 9 ps and then to 100 K, and relaxed it. r²SCAN at 500 eV (PAW, Γ point, dipole correction) then relaxed it for up to 12 steps, towards 0.12 eV/Å. Atoms tagged 0 stayed where the potentials put them, and those tagged 2 moved as one body. The undoped stacks' and crystalline oxides' values were calculated beforehand in the DFT code, with the same PAW files. A threshold shift is the vacuum step of a blank, which is the same stack with a layer of HfO₂, less this stack's.", "check_against_measurements": "This method missed its check: for six elements, differences between mean shifts were 0.32 V off, where 0.25 was allowed and predicting no change gives 0.44. That supports a large change's direction, and not its size. The other quantities are unchecked. No measured shift was compared for Po.", "limits": "There is no silicon channel, gate metal or fixed charge, and the layer was put at the interface by hand. The potentials have no explicit long-range electrostatics. PET-MAD's energies favour large dipoles more than r²SCAN's do, so it probably exaggerates differences between layers. The slab's free faces can set its gap. The melt's height is fixed by an assumed volume for each oxide, which the added thickness mostly repeats.", "note": "This is one small glass. Its step scatters from glass to glass by 0.6 to 1.2 V, depending on the layer, so only the mean of many is a prediction. A state's shares are as the DFT code divides it among the atoms, and another division would give other shares.", "zero_of_the_shifts": "The blank only adds HfO₂ to HfO₂, which should shift nothing, yet its vacuum step lies 0.26 ± 0.05 V from that of the stack with no layer, for an unknown cause. So the zero of these shifts is unsure by about that much, and those from the blank were mostly more negative than the measured ones.", "threshold_shift_of_all_cells_V": {"mean": -0.857, "standard_error": 0.063, "cells": 126, "mean_from_the_stack_with_no_layer": -0.587}, "r2SCAN": {"vacuum_step_hafnia_less_silica_eV": -1.967, "slab_gap_eV": 3.473, "highest_filled_state_shares": {"O": 0.93, "Si": 0.02, "Hf": 0.0, "Po": 0.04, "Ta": 0.01}, "lowest_empty_state_shares": {"O": 0.47, "Si": 0.01, "Hf": 0.05, "Po": 0.47, "Ta": 0.0}, "threshold_shift_V": 0.616, "largest_force_left_eV_per_angstrom": 0.089, "dopants": {"Po": {"effective_coordination_number": 4.44, "oxygen_bond_angstrom": 2.141, "share_of_its_oxygens_on_Si": 0.55, "share_of_its_oxygens_on_Hf": 0.36}, "Ta": {"effective_coordination_number": 4.62, "oxygen_bond_angstrom": 1.901, "share_of_its_oxygens_on_Si": 0.5, "share_of_its_oxygens_on_Hf": 0.3}}, "Si_O_Si_bridges": 39, "oxygens_on_one_Si": 20, "O_O_bonds": 0}, "structure_from_the_learned_potentials": {"cell_angstrom": [10.5, 10.5, 30.0], "elements": "O O O O Si O O Si O Si O Si O O O O O Si Si O O Si Si Si O Si O O O Si O O O Si Si O O O Si O Si O O Si O Si O O Si O O O O O Si O O O O O O Si O Si Si O O O Si O O Si O O Hf O O O O O Hf O Hf Hf O O O Hf Hf O Hf Hf O O Hf Hf O O O O O O O O O Hf O O Hf Hf O O O O O O O Hf O O O Hf Hf Hf O Hf Hf O O O Hf O O O Hf O O O Hf O Hf O Hf O Po O O O Po Ta O Po O O Po O O O O Po O O O O Po O O O Ta", "tags": "1110101011001110101010100111111101010000011100000000000110011100111100011122121222121121222221111111221212212122121121211121112222122112211121221111111111111111111111111", "positions_angstrom": [[1.02, 6.488, 9.581], [7.89, 8.017, 10.142], [9.607, 2.338, 12.246], [5.884, 2.443, 5.744], [9.944, 2.689, 10.701], [0.564, 1.267, 5.659], [7.629, 1.64, 13.959], [8.22, 1.629, 8.544], [5.593, 5.308, 12.57], [10.201, 5.784, 10.208], [4.979, 0.571, 7.51], [3.121, 4.092, 7.927], [7.285, 8.841, 15.275], [2.988, 8.327, 9.805], [10.419, 0.229, 14.291], [8.508, 2.124, 5.504], [0.533, 9.002, 10.2], [9.2, 8.319, 6.121], [1.468, 8.037, 9.278], [8.0, 7.351, 5.515], [4.201, 1.074, 12.29], [5.835, 0.018, 8.762], [8.28, 7.567, 15.599], [1.862, 1.843, 9.021], [3.276, 1.653, 5.875], [4.434, 7.804, 9.285], [8.568, 2.194, 9.995], [3.38, 4.848, 9.319], [7.325, 6.914, 12.504], [8.464, 7.615, 11.644], [7.857, 4.209, 13.094], [8.959, 5.878, 9.186], [7.012, 6.582, 7.792], [7.076, 5.613, 13.56], [3.934, 6.487, 6.414], [5.071, 3.241, 10.893], [9.583, 1.3, 7.741], [5.411, 6.386, 5.72], [4.66, 1.943, 6.694], [0.157, 7.94, 5.472], [6.974, 6.236, 6.191], [4.848, 0.967, 20.31], [3.15, 1.724, 9.961], [8.619, 2.847, 13.437], [1.915, 0.639, 7.93], [9.534, 1.0, 6.137], [1.792, 3.168, 8.059], [2.84, 7.321, 5.555], [8.152, 7.243, 8.752], [7.395, 0.229, 8.356], [2.162, 9.77, 5.669], [4.149, 7.168, 7.856], [7.429, 4.682, 5.873], [3.195, 5.057, 6.639], [1.643, 8.293, 6.052], [10.406, 4.215, 10.525], [5.057, 6.75, 10.314], [9.048, 9.944, 5.87], [7.467, 2.858, 7.786], [9.011, 9.018, 12.332], [9.738, 6.602, 11.534], [4.505, 1.742, 10.836], [4.41, 3.12, 7.783], [1.981, 0.748, 6.284], [3.536, 1.779, 13.591], [0.629, 1.768, 10.084], [5.495, 8.989, 9.027], [4.547, 3.036, 13.935], [7.337, 3.072, 6.178], [9.196, 7.953, 7.724], [1.437, 8.235, 7.649], [4.144, 2.145, 19.469], [1.98, 6.534, 19.667], [0.561, 8.838, 20.869], [2.285, 0.622, 24.1], [0.532, 7.02, 24.524], [5.74, 0.674, 15.985], [2.288, 9.868, 22.516], [8.02, 7.087, 17.127], [5.786, 9.876, 22.512], [9.284, 0.623, 24.098], [5.785, 7.349, 22.713], [9.144, 10.122, 20.358], [5.785, 0.626, 24.097], [7.661, 8.58, 20.894], [9.312, 8.866, 18.785], [5.785, 2.099, 22.707], [5.828, 4.52, 20.366], [7.536, 8.462, 22.996], [7.536, 4.58, 24.469], [5.784, 5.875, 24.101], [0.536, 3.208, 22.998], [4.036, 4.579, 24.473], [1.728, 0.877, 17.211], [7.839, 7.344, 19.054], [0.904, 2.244, 18.503], [9.705, 3.176, 14.632], [4.32, 5.862, 20.271], [3.48, 4.121, 16.047], [1.2, 8.287, 13.319], [0.535, 4.578, 24.469], [9.286, 7.344, 22.703], [7.468, 0.351, 19.707], [7.538, 7.022, 24.523], [7.532, 3.423, 20.961], [7.536, 3.212, 22.995], [2.285, 7.341, 22.71], [2.011, 2.21, 13.241], [4.034, 8.46, 23.0], [0.513, 7.729, 18.952], [7.535, 9.83, 24.471], [0.534, 9.828, 24.467], [9.851, 1.768, 16.855], [2.285, 2.091, 22.708], [3.992, 3.326, 20.826], [5.313, 3.3, 18.836], [4.033, 7.021, 24.528], [9.179, 4.501, 20.374], [9.286, 2.094, 22.708], [2.314, 3.897, 18.671], [2.145, 9.014, 18.764], [3.895, 7.607, 19.043], [4.034, 3.212, 22.998], [3.436, 10.362, 16.818], [0.825, 6.939, 17.157], [5.841, 9.777, 20.164], [2.284, 5.872, 24.102], [5.784, 4.627, 22.514], [4.034, 1.771, 24.524], [4.036, 9.829, 24.473], [2.448, 4.79, 20.437], [7.534, 1.773, 24.522], [9.282, 9.872, 22.513], [7.433, 2.392, 16.869], [2.201, 5.3, 17.023], [9.286, 4.621, 22.512], [0.535, 1.769, 24.527], [2.555, 1.559, 19.679], [2.154, 10.163, 20.413], [9.796, 8.177, 15.452], [9.285, 5.874, 24.095], [0.6, 3.764, 20.846], [0.536, 8.457, 22.995], [2.287, 4.62, 22.517], [9.118, 3.738, 16.718], [5.93, 7.839, 19.247], [7.361, 5.437, 19.503], [4.11, 1.647, 17.789], [0.938, 1.757, 15.115], [4.407, 5.037, 10.943], [0.723, 3.804, 16.823], [4.119, 5.063, 14.171], [3.69, 6.55, 17.443], [3.019, 5.077, 12.092], [0.387, 9.777, 12.216], [5.615, 0.834, 10.122], [0.252, 0.764, 19.866], [9.568, 3.364, 18.8], [1.839, 6.053, 15.052], [7.772, 0.396, 15.651], [2.433, 8.879, 15.875], [3.877, 8.86, 20.858], [3.355, 0.878, 14.954], [4.552, 9.561, 18.303], [5.372, 2.764, 16.571], [6.058, 5.242, 14.917], [8.23, 6.257, 14.658], [9.666, 6.37, 19.741], [1.128, 7.763, 15.196]]}, "structure_after_r2SCAN": {"cell_angstrom": [10.5, 10.5, 30.0], "elements": "O O O O Si O O Si O Si O Si O O O O O Si Si O O Si Si Si O Si O O O Si O O O Si Si O O O Si O Si O O Si O Si O O Si O O O O O Si O O O O O O Si O Si Si O O O Si O O Si O O Hf O O O O O Hf O Hf Hf O O O Hf Hf O Hf Hf O O Hf Hf O O O O O O O O O Hf O O Hf Hf O O O O O O O Hf O O O Hf Hf Hf O Hf Hf O O O Hf O O O Hf O O O Hf O Hf O Hf O Po O O O Po Ta O Po O O Po O O O O Po O O O O Po O O O Ta", "tags": "1110101011001110101010100111111101010000011100000000000110011100111100011122121222121121222221111111221212212122121121211121112222122112211121221111111111111111111111111", "positions_angstrom": [[1.019, 6.546, 9.603], [7.904, 8.057, 10.122], [9.633, 2.438, 12.242], [5.884, 2.443, 5.744], [9.951, 2.74, 10.683], [0.564, 1.267, 5.659], [7.714, 1.756, 13.943], [8.22, 1.629, 8.544], [5.639, 5.371, 12.518], [10.208, 5.83, 10.221], [4.979, 0.571, 7.51], [3.121, 4.092, 7.927], [7.394, 9.138, 15.109], [3.007, 8.358, 9.806], [10.551, 0.381, 14.329], [8.508, 2.124, 5.504], [0.577, 9.085, 10.198], [9.2, 8.319, 6.121], [1.483, 8.085, 9.276], [8.0, 7.351, 5.515], [4.21, 1.173, 12.336], [5.835, 0.018, 8.762], [8.325, 7.835, 15.519], [1.862, 1.843, 9.021], [3.276, 1.653, 5.875], [4.439, 7.822, 9.269], [8.578, 2.216, 9.993], [3.382, 4.857, 9.316], [7.324, 7.046, 12.506], [8.477, 7.698, 11.626], [7.905, 4.353, 13.121], [8.954, 5.891, 9.212], [7.012, 6.582, 7.792], [7.1, 5.753, 13.554], [3.934, 6.487, 6.414], [5.085, 3.252, 10.874], [9.583, 1.3, 7.741], [5.411, 6.386, 5.72], [4.66, 1.943, 6.694], [0.157, 7.94, 5.472], [6.974, 6.236, 6.191], [5.009, 1.376, 20.267], [3.141, 1.718, 9.978], [8.682, 2.991, 13.441], [1.915, 0.639, 7.93], [9.534, 1.0, 6.137], [1.792, 3.168, 8.059], [2.84, 7.321, 5.555], [8.152, 7.243, 8.752], [7.395, 0.229, 8.356], [2.162, 9.77, 5.669], [4.149, 7.168, 7.856], [7.429, 4.682, 5.873], [3.195, 5.057, 6.639], [1.643, 8.293, 6.052], [10.43, 4.261, 10.518], [5.081, 6.768, 10.291], [9.048, 9.944, 5.87], [7.467, 2.858, 7.786], [9.032, 9.099, 12.302], [9.739, 6.666, 11.54], [4.504, 1.756, 10.84], [4.41, 3.12, 7.783], [1.981, 0.748, 6.284], [3.583, 1.948, 13.618], [0.629, 1.789, 10.094], [5.513, 8.985, 9.005], [4.607, 3.192, 13.969], [7.337, 3.072, 6.178], [9.196, 7.953, 7.724], [1.437, 8.235, 7.649], [4.3, 2.548, 19.425], [2.161, 7.01, 19.76], [0.753, 9.29, 20.827], [2.472, 1.1, 24.079], [0.72, 7.499, 24.504], [5.828, 0.941, 15.958], [2.476, 10.347, 22.495], [8.066, 7.499, 17.087], [5.973, 10.354, 22.492], [9.472, 1.102, 24.077], [5.973, 7.827, 22.692], [9.313, 10.537, 20.314], [5.972, 1.104, 24.076], [7.859, 9.022, 20.869], [9.505, 9.272, 18.743], [5.972, 2.577, 22.686], [6.014, 4.898, 20.312], [7.724, 8.941, 22.975], [7.723, 5.059, 24.449], [5.972, 6.354, 24.08], [0.724, 3.687, 22.977], [4.224, 5.058, 24.452], [1.817, 1.25, 17.229], [8.012, 7.755, 19.023], [1.034, 2.653, 18.495], [9.756, 3.333, 14.632], [4.512, 6.251, 20.246], [3.63, 4.448, 16.028], [1.3, 8.516, 13.257], [0.723, 5.057, 24.449], [9.473, 7.822, 22.683], [7.639, 0.763, 19.645], [7.726, 7.501, 24.502], [7.718, 3.861, 20.936], [7.724, 3.691, 22.975], [2.473, 7.82, 22.689], [2.075, 2.434, 13.282], [4.222, 8.939, 22.979], [0.712, 8.143, 18.932], [7.723, 10.309, 24.45], [0.721, 10.306, 24.446], [9.968, 2.096, 16.941], [2.473, 2.57, 22.688], [4.169, 3.742, 20.796], [5.449, 3.693, 18.767], [4.221, 7.5, 24.507], [9.361, 4.946, 20.352], [9.474, 2.573, 22.688], [2.437, 4.332, 18.657], [2.342, 9.472, 18.698], [4.087, 7.981, 19.056], [4.222, 3.69, 22.977], [3.484, 10.652, 16.913], [0.961, 7.266, 17.155], [6.018, 10.194, 20.15], [2.472, 6.35, 24.081], [5.972, 5.105, 22.494], [4.222, 2.25, 24.503], [4.224, 10.308, 24.452], [2.63, 5.221, 20.424], [7.722, 2.251, 24.501], [9.47, 10.35, 22.492], [7.52, 2.782, 16.714], [2.339, 5.635, 16.978], [9.474, 5.099, 22.491], [0.723, 2.248, 24.507], [2.705, 1.998, 19.678], [2.338, 10.596, 20.405], [9.868, 8.363, 15.359], [9.472, 6.353, 24.075], [0.777, 4.217, 20.834], [0.724, 8.936, 22.974], [2.475, 5.099, 22.496], [9.258, 4.016, 16.686], [6.113, 8.222, 19.298], [7.54, 5.843, 19.46], [4.225, 1.985, 17.771], [1.012, 1.942, 15.125], [4.443, 5.059, 10.913], [0.873, 4.144, 16.728], [4.148, 5.231, 14.084], [3.795, 6.909, 17.474], [3.054, 5.143, 12.055], [0.362, 9.9, 12.147], [5.592, 0.81, 10.14], [0.41, 1.203, 19.867], [9.732, 3.824, 18.772], [2.025, 6.398, 15.012], [7.827, 0.626, 15.658], [2.458, 9.229, 15.872], [4.04, 9.294, 20.835], [3.398, 1.113, 15.016], [4.765, 9.911, 18.291], [5.452, 3.045, 16.478], [6.064, 5.432, 14.881], [8.228, 6.46, 14.673], [9.843, 6.81, 19.719], [1.223, 8.069, 15.164]]}, "run_times": ["melt and quench of 2 cells with the learned potential PET-MAD, 64 runs (169 atoms): 2,143 to 4,948 s each on 4 vCPUs (AMD EPYC, Intel Xeon).", "r²SCAN relaxation, 128 runs (169 atoms): 543 to 2,041 s each on 16 vCPUs (AMD EPYC, Intel Xeon).", "HSE06 single point, 4 runs (169 atoms): 779 to 1,603 s each on 16 vCPUs (AMD EPYC)."]}